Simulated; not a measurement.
{"formula": "Cu3GaTe4", "space_group": "R3m", "property": "orbital make-up of the electronic states", "method": {"name": "r²SCAN+rVV10, with Löwdin's projections of the states", "program": "our DFT code", "known_error": "In our tests on 61 crystals, our DFT code and VASP agreed within 0.05 eV on a centre and 1 point on a share nine times in ten, but another choice of orbitals often changes a share by 10 to 60% of itself, and typically moves a centre by 0.1 eV, or by 0.3 for an early metal's d and 0.7 for a metal's p."}, "notes": ["Our DFT code projects the states on free atoms' orbitals, made orthogonal by Löwdin's method, and our own script averages over energy, so counts and shares are approximate.", "A shell's centre is the mean energy of the middle 80% of its filled states, over all its element's atoms, and its marks are the means around their 10% and 90% points. Its count includes its share of the bonds, so a formally empty shell has one too.", "Energies are from the Fermi level, and states are counted down to −12 eV, or −17 for Ga 4s, Ga 4p, Te 5s and Te 5p. A shell may have gaps between its marks, so its centre is a mean and needn't be a level. Weight in a distant band can pull a mark far out, and the centre too.", "Densities of states are of both spins, and are converged to about 5%, except beside narrow peaks and in dips. Those at the Fermi level are averaged over about 0.1 eV, so beside a steep edge they take in its tail.", "The rest of the states lies in shells that aren't named, such as most elements' outer s, or in no orbital, as between the atoms. Most metals' empty p shells aren't projected on, so their neighbours' counts and shares take in part of that weight.", "These states are calculated without spin–orbit coupling, which would split Te 5p."], "caution": "The crystal's structure or ground state is in some doubt; see the notes after the results.", "structure": {"cell": {"a": 4.168, "c": 41.022}, "sites": [["Cu", "3a", 0, 0, 0], ["Cu", "3a", 0, 0, 0.2523], ["Cu", "3a", 0, 0, 0.5055], ["Ga", "3a", 0, 0, 0.7464], ["Te", "3a", 0, 0, 0.1905], ["Te", "3a", 0, 0, 0.4425], ["Te", "3a", 0, 0, 0.6838], ["Te", "3a", 0, 0, 0.9384]], "relaxed_in": "r²SCAN+rVV10", "starting_structure": "a calculated one from the Alexandria database"}, "values": {"filled_shells": {"Cu 3d": {"electrons_per_atom": 9.7, "centre_eV": -2.65, "lower_mark_eV": -3.7, "upper_mark_eV": -1.4}, "Ga 4s": {"electrons_per_atom": 1.2, "centre_eV": -7.35, "lower_mark_eV": -12.6, "upper_mark_eV": -2.9}, "Ga 4p": {"electrons_per_atom": 1.9, "centre_eV": null, "lower_mark_eV": null, "upper_mark_eV": -1.8}, "Te 5s": {"electrons_per_atom": 1.8, "centre_eV": -11.54, "lower_mark_eV": -12.6, "upper_mark_eV": -7.4}, "Te 5p": {"electrons_per_atom": 4.5, "centre_eV": -3.11, "lower_mark_eV": -5.4, "upper_mark_eV": -0.6}}, "states_at_the_fermi_level_per_eV_per_atom": 0.53, "mean_states_per_eV_per_atom_in_ranges_from_the_fermi_level": {"−1.5 to 0 eV": 0.71, "−0.3 to 0 eV": 0.64, "0 to 0.3 eV": 0.41, "0 to 1.5 eV": 0.24}, "shares_at_the_fermi_level_percent": {"Te 5p": 64, "Cu 3d": 27, "Ga 4p": 2, "Te 5s": 2, "Ga 4s": 1, "the rest": 5}, "states_at_the_fermi_level_per_eV_per_atom_of_its_element": {"Cu 3d": 0.38, "Ga 4s": 0.057, "Ga 4p": 0.072, "Te 5s": 0.017, "Te 5p": 0.68}}, "ground_state": {"method": "r²SCAN+rVV10", "program": "our DFT code", "energy_above_hull_meV_per_atom": 52, "magnetic_order": "none"}, "notes_on_the_results": {"notes": ["Part of Ga 4p lies far down, among the s bands, which pull its lower mark down to −12.3 eV, and can pull its centre too, which comes out at −5.35 eV, so neither is given as a value.", "Within 1.5 eV of the Fermi level the density of states, per eV and atom and averaged over about 0.1 eV, is highest (0.93) at −1.25 eV. It stays above half of that from −2.78 to +0.08 eV, which reaches beyond those 1.5 eV. Within 1.5 eV of the Fermi level it is lowest (0.11) at +0.80 eV.", "The remaining notes are on the crystal's structure and ground state.", "Another structure of this formula, one from Alexandria in space group Pmn2_1, lies 34 meV per atom below the crystal."]}, "run_times": {"this_property": ["Our DFT code, r²SCAN+rVV10 single point with density of states (8 atoms, 10×10×10 k-mesh, 18×18×18 k-mesh for the density of states): 1.7 min on 16 vCPUs (AMD EPYC)."]}}